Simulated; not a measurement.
{"material": "amorphous In₄₃Sn₃₉Zn₁₈ oxide", "family": "amorphous oxide semiconductors", "design": {"base": "In", "second": "Sn", "second_percent": 39, "third": "Zn", "third_percent": 18, "fourth": null, "fourth_percent": 0}, "nominal_atomic_percent": {"In": 16.51, "O": 61.61, "Sn": 14.97, "Zn": 6.91}, "method": "One cell of this glass, which learned potentials quenched from the melt and DFT then relaxed. One cell's values scatter about the glass's. Springs kept the hot anions from pairing. So fast a quench leaves more disorder than a real glass has, and the composition may really crystallise or unmix. VASP then calculated the cells in r²SCAN+rVV10 at one k-point, without spin. A cell counts as relaxed if no force is over 0.15 eV/Å. A learned potential proposes how the ions follow a strain or a field, and directions in which it slides are pinned. That can leave one cell's modulus a fifth too high. The moduli are Voigt's averages, an upper bound. Neighbours are counted within 1.32 times the cation's usual distance to its three nearest anions, and their means are over the cations. The mean bond length averages each kind of bond's median. The formation energy is from the elements' crystals and molecules, whose runs had their own cutoff and k-meshes, with no correction. The electrons' responses are plain r²SCAN's. The spectrum is of independent electrons on a finer mesh, with the empty bands raised by HSE06's shift. Tauc's line is fitted where α is 30,000 to 200,000 per cm, and no gap is given where it ends well below the cells' lowest transitions. The index is at 633 nm, from ε∞ in a finite field, with that spectrum's dispersion.", "check_against_measurements": {"summary": "Against measurements on dense films and bulk glasses of oxides and oxynitrides, this method's mean error, and its root-mean-square error in a change, were: density 1% low and 5% (45 cases); Young's modulus 18% low and 21% (29 cases); index 1% high and 3% (34 cases); dielectric constant κ 3% low and 37% (76 cases); Tauc gap 13% low and 23% (31 cases, and 1 with no value). Over amorphous materials of all sorts, they were 1% high and 2% for 50 bond lengths, and 1% high and 13% for 53 coordination numbers. No formation energy or thermal conductivity was compared.", "properties": {"density": {"bar": "met", "least_change_taken_as_resolved": "12%"}, "Young's modulus": {"bar": "missed, with an error in a change of 21% (23% among films), against a bar of 11% and 64% for predicting no change", "least_change_taken_as_resolved": "26%"}, "refractive index": {"bar": "missed, with an error in a change of 4.1% among films, against a bar of 3.5% and 19% for predicting no change", "least_change_taken_as_resolved": "7%"}, "dielectric constant κ": {"bar": "missed, with an error in a change of 37% (45% among films), against a bar of 15% and 90% for predicting no change", "least_change_taken_as_resolved": "57%"}, "mean bond length": {"bar": "missed, with an error in a change of 2.7% among films, against a bar of 2% and 22% for predicting no change", "least_change_taken_as_resolved": "4%"}, "mean coordination number": {"bar": "missed, with an error in a change of 13% (15% among films), against a bar of 10% and 69% for predicting no change", "least_change_taken_as_resolved": "17%"}}}, "atoms_in_the_cell": {"In": 16, "O": 61, "Sn": 15, "Zn": 7}, "density_g_per_cm3": 6.596, "youngs_modulus_gpa": 134.398, "mean_coordination": 5.526, "mean_bond_length_angstrom": 2.097, "formation_energy_ev_per_atom": -1.766, "bulk_modulus_gpa": 115.613, "shear_modulus_gpa": 51.444, "failures": [], "structure_from_the_learned_potential": {"cubic_cell_side_angstrom": 10.857, "positions_angstrom": {"In": [[6.872, 9.237, 8.539], [1.23, 4.333, 4.674], [9.143, 2.7, 8.734], [3.772, 7.061, 4.686], [1.089, 8.705, 5.014], [6.953, 5.813, 7.552], [6.109, 4.34, 10.447], [7.089, 0.45, 3.889], [1.606, 2.282, 7.262], [0.913, 6.73, 2.274], [7.057, 8.365, 5.347], [3.409, 10.109, 9.554], [1.15, 4.125, 10.424], [3.262, 6.841, 10.562], [9.543, 0.03, 5.773], [5.186, 1.739, 8.503]], "O": [[4.404, 0.93, 10.271], [3.135, 0.471, 4.547], [7.513, 0.239, 1.913], [4.836, 5.695, 9.404], [4.985, 10.323, 8.018], [2.34, 0.243, 7.597], [6.908, 10.458, 10.195], [8.406, 9.605, 4.176], [4.27, 3.595, 0.545], [8.134, 6.785, 3.388], [9.682, 1.417, 10.339], [7.948, 7.351, 8.976], [5.651, 3.939, 7.605], [4.235, 9.212, 0.539], [5.654, 7.425, 4.065], [2.066, 5.286, 1.078], [3.289, 2.83, 8.495], [10.589, 7.905, 3.56], [7.315, 1.919, 7.98], [7.464, 4.55, 5.856], [10.153, 9.103, 9.126], [1.7, 7.962, 0.729], [10.446, 1.204, 7.509], [2.994, 2.749, 2.794], [10.274, 6.349, 8.851], [10.79, 5.141, 3.279], [6.118, 2.358, 4.095], [1.675, 2.217, 0.122], [4.938, 1.641, 6.389], [0.558, 7.113, 6.551], [4.438, 6.543, 1.456], [3.197, 8.784, 5.971], [5.633, 4.763, 2.884], [8.263, 9.465, 6.987], [3.035, 8.196, 8.993], [10.064, 4.478, 0.285], [7.007, 2.777, 0.599], [7.971, 4.581, 9.121], [10.152, 9.937, 1.304], [10.84, 1.96, 2.379], [1.334, 10.524, 10.144], [10.34, 4.641, 5.935], [0.22, 3.571, 8.517], [2.094, 4.33, 6.632], [2.803, 5.399, 3.821], [10.843, 9.467, 6.662], [5.806, 10.118, 5.068], [6.021, 7.767, 7.198], [1.148, 2.354, 5.17], [4.042, 6.111, 6.539], [8.502, 6.868, 6.146], [0.275, 10.585, 4.369], [7.019, 8.49, 1.711], [7.219, 5.767, 0.672], [9.744, 7.286, 0.926], [4.822, 0.688, 2.096], [2.129, 5.47, 9.053], [2.059, 0.242, 1.861], [2.404, 8.096, 3.434], [8.509, 3.859, 3.315], [8.207, 1.483, 5.336]], "Sn": [[8.893, 6.024, 10.389], [9.035, 8.605, 2.48], [5.932, 10.129, 1.065], [3.474, 1.765, 0.976], [8.947, 5.34, 4.619], [0.501, 10.472, 8.326], [0.59, 5.385, 7.542], [6.344, 6.62, 2.324], [4.145, 10.581, 6.125], [3.733, 4.717, 2.166], [3.764, 4.7, 7.913], [9.634, 7.9, 7.55], [1.415, 1.143, 3.637], [6.732, 2.706, 6.091], [0.284, 0.778, 0.744]], "Zn": [[4.376, 1.735, 3.837], [6.886, 3.325, 2.476], [2.765, 9.217, 1.878], [0.052, 8.632, 10.825], [7.949, 1.139, 0.242], [9.942, 3.729, 2.08], [4.073, 7.769, 7.507]]}}, "structure_relaxed_by_dft": {"cubic_cell_side_angstrom": 10.834, "positions_angstrom": {"In": [[6.869, 9.225, 8.526], [1.222, 4.308, 4.655], [9.123, 2.695, 8.709], [3.768, 7.036, 4.68], [1.092, 8.678, 4.991], [6.911, 5.811, 7.542], [6.095, 4.336, 10.413], [7.049, 0.453, 3.884], [1.605, 2.274, 7.245], [0.903, 6.717, 2.261], [7.041, 8.35, 5.333], [3.408, 10.078, 9.547], [1.149, 4.112, 10.4], [3.246, 6.828, 10.533], [9.523, 0.028, 5.753], [5.18, 1.722, 8.493]], "O": [[4.403, 0.925, 10.261], [3.117, 0.456, 4.534], [7.511, 0.251, 1.915], [4.829, 5.702, 9.377], [4.979, 10.292, 8.014], [2.354, 0.235, 7.565], [6.908, 10.45, 10.175], [8.38, 9.595, 4.166], [4.263, 3.591, 0.547], [8.108, 6.771, 3.379], [9.673, 1.428, 10.314], [7.93, 7.345, 8.967], [5.64, 3.908, 7.626], [4.245, 9.179, 0.532], [5.633, 7.441, 4.038], [2.056, 5.271, 1.076], [3.274, 2.813, 8.492], [10.561, 7.888, 3.554], [7.305, 1.901, 7.967], [7.431, 4.549, 5.851], [10.129, 9.09, 9.102], [1.699, 7.949, 0.719], [10.433, 1.194, 7.496], [2.98, 2.746, 2.8], [10.254, 6.338, 8.829], [10.759, 5.133, 3.275], [6.096, 2.369, 4.096], [1.676, 2.209, 0.117], [4.905, 1.642, 6.379], [0.571, 7.083, 6.519], [4.424, 6.532, 1.445], [3.18, 8.751, 5.96], [5.613, 4.764, 2.898], [8.254, 9.451, 6.971], [2.996, 8.178, 8.963], [10.04, 4.472, 0.276], [6.991, 2.78, 0.593], [7.953, 4.576, 9.098], [10.126, 9.923, 1.296], [10.825, 1.962, 2.368], [1.338, 10.503, 10.117], [10.31, 4.613, 5.93], [0.22, 3.558, 8.497], [2.103, 4.322, 6.606], [2.791, 5.383, 3.822], [10.834, 9.438, 6.642], [5.78, 10.097, 5.071], [6.012, 7.761, 7.182], [1.132, 2.334, 5.166], [4.093, 6.076, 6.521], [8.493, 6.859, 6.125], [0.265, 10.554, 4.347], [7.008, 8.483, 1.705], [7.193, 5.768, 0.663], [9.727, 7.271, 0.927], [4.816, 0.683, 2.104], [2.126, 5.462, 9.028], [2.061, 0.236, 1.85], [2.404, 8.068, 3.415], [8.487, 3.844, 3.313], [8.182, 1.482, 5.333]], "Sn": [[8.873, 6.017, 10.368], [9.016, 8.598, 2.473], [5.928, 10.12, 1.062], [3.468, 1.762, 0.982], [8.925, 5.33, 4.61], [0.518, 10.44, 8.297], [0.589, 5.367, 7.522], [6.327, 6.615, 2.314], [4.116, 10.556, 6.124], [3.721, 4.71, 2.166], [3.754, 4.68, 7.899], [9.619, 7.881, 7.527], [1.41, 1.132, 3.628], [6.711, 2.699, 6.085], [0.288, 0.776, 0.737]], "Zn": [[4.358, 1.738, 3.851], [6.862, 3.321, 2.469], [2.777, 9.191, 1.876], [0.054, 8.616, 10.794], [7.945, 1.15, 0.245], [9.919, 3.723, 2.068], [4.066, 7.746, 7.497]]}}, "run_times": ["melt and quench on the learned potential PET-MAD-S 1.6 (with VASP's single points, to correct its pressure), 6 runs (99 to 104 atoms): 2,726 to 6,329 s each on 16 vCPUs (AMD EPYC, Intel Xeon).", "r²SCAN+rVV10 relaxation in VASP, 6 runs (99 to 104 atoms): 878 to 2,842 s each on 16 vCPUs (AMD EPYC, Intel Xeon).", "r²SCAN response to a field in VASP, 4 runs (99 to 104 atoms): 1,297 to 5,014 s each on 16 vCPUs (AMD EPYC, Intel Xeon).", "r²SCAN+rVV10 force constants in VASP, 4 runs (99 to 104 atoms): 2,184 to 2,736 s each on 16 vCPUs (AMD EPYC, Intel Xeon).", "r²SCAN+rVV10 elastic constants in VASP, 6 runs (99 to 104 atoms): 2,277 to 3,281 s each on 16 vCPUs (AMD EPYC, Intel Xeon).", "HSE06 levels in VASP, 4 runs (99 to 104 atoms): 356 to 572 s each on 16 vCPUs (AMD EPYC, Intel Xeon).", "r²SCAN optical spectrum in VASP, 4 runs (99 to 104 atoms): 1,246 to 2,264 s each on 16 vCPUs (AMD EPYC, Intel Xeon)."]}